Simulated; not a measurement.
{"property": "formation energy and charge levels of a defect in a 2D semiconductor or insulator", "host": "monolayer GaSe (GaSe type)", "formula": "GaSe", "defect": "the atoms of NH on a site of Se", "symbol": "NH_Se", "series": ["Groups on a site of Se, in monolayer GaSe, with what is put in changing", "Monolayers with NH on the site of an anion, with the host changing"], "method": "Plane-wave PAW DFT in our DFT code, on a free-standing monolayer that repeats only in its plane, with no symmetry and no vibrations. r²SCAN+rVV10 made 84 rough relaxations in a cell of 48 sites at one k-point, from different sites, remade bonds, random moves and net spins, and from the lowest neutral shapes among 120 relaxations in a learned potential. The search had no starts from the learned potential PET-MAD. In 3,051 other cases its starts gave a neutral form over 0.1 eV (4% of a typical gap) below the other first starts' in 1.0%, and such a form of another defect in 2.4%. That test covered only neutral states. r²SCAN+rVV10 relaxed the lowest few at each charge in the main cell of 144 sites at Γ, and HSE06, which has no dispersion here, relaxed the lowest few of those, and each charge's shape at the next. r²SCAN+rVV10 also tried HSE06's lowest. rev-vdW-DF2 relaxed only r²SCAN+rVV10's lowest, or failing that HSE06's. Each of these three functionals has its own lattice, which is held. Forces were brought under 0.025 eV/Å. The charges from −2 to +2 were tried. The screened hybrid is a single point on HSE06's structure. It is r²SCAN with a share of exact exchange that follows the sheet's calculated screening, from 13% at short range to 100% at long range. Spin–orbit coupling is only in the values that name it, which are single points with any moment along the normal. Each listed charge's lowest state in the main cell was tested by our DFT code's search for lower electronic states. A charged cell is corrected to a lone defect by our own form of the dielectric-slab correction (after Komsa and others, Phys. Rev. X 4, 031044), with r²SCAN+rVV10's static polarisabilities and the far atoms' potentials.", "lab_check_and_known_error": "This kind missed its lab check for levels, sites and ionisation energies, and passed it for the type of doping. The levels were measured by tunnelling in Mo and W dichalcogenides on substrates, while these sheets are free, and are themselves uncertain by 0.1 to 0.35 eV. With spin–orbit shifts added, HSE06's one-electron levels missed 21 measured depths by 0.30 eV on average (14% of the gap, against a mark of 10%), mostly by being shallower, and ordered 87% of clearly different pairs rightly. Its charge transition levels missed 12 by 0.29 eV (15%), the screened hybrid's by 0.27 (14%), and both ordered only 55% rightly. HSE06 had the measured type of doping in 24 of 26 cases, and the site, shape or spin in 10 of 14, some of them measured on thicker crystals, and two hosts' ionisation energies missed by 3% on average. Before doubtful measurements were set aside those were 25 of 29, 10 of 15 and, for three hosts, 6%. No formation energy was checked against a measurement. In r²SCAN+rVV10, and mostly in Mo and W dichalcogenides, a cell about twice as large moved formation energies and levels by 0.02 eV on average (under 1% of the mean energy or gap), though a shallow carrier's can move by 0.2. In that functional VASP repeated 49 formation energies to 0.02 eV on average (0.7% of their mean size), and 99 levels to under 0.01 eV (0.3% of the gap). In 59 cases from across this kind, a search with three times the starts found an HSE06 state that was over 0.1 eV lower (4% of a typical gap) at 10 of 195 charges, by up to 0.85 eV, though at none in a Mo or W dichalcogenide.", "definitions": "A defect counts as named while its guests stay near their sites and no other atom leaves its own by most of a bond. Other defects of the same atoms, such as swaps, weren't searched in full. Charge transition levels are thermodynamic, between the lowest shapes and spins found at each charge, and include the weakly screened energy of charging a sheet in vacuum. Of the band gaps, only the screened hybrid's and G₀W₀'s have that energy too, so a level just beyond another method's edge (a negative depth) can be inside a free sheet's gap. The screened hybrid's depths can be a few tenths of an eV too large, as its gap is mostly wider than G₀W₀'s and lacks spin–orbit coupling. A substrate or a dielectric would narrow the gap, and make donors and acceptors shallower. A carrier spreads over the cell if its mean weight on the outer half of the atoms is over 60% of that on all. A charge that is only such a carrier isn't counted, and a method that doesn't hold a charge has no value for its levels. A defect that is positive at mid-gap acts as a donor, and one that is negative as an acceptor, while a neutral one may still be a deep trap. There two charges are given where a level lies within 0.1 eV, and a neutral defect's spread carrier counts as given up. The screening length is 2π times the in-plane polarisability. One-electron levels are Kohn–Sham eigenvalues above that method's valence band, aligned by the far atoms with no charge correction. They're among the ten bands on either side of the last filled one, less those that spread over the cell. Without spin or spin–orbit coupling each holds two electrons. HSE06's solid reservoirs have r²SCAN+rVV10's cells, which are scaled to its own minimum unless they hold layers, chains or molecules. In a limit that is rich in one of the host's elements, the monolayer sets the other's, and no further compound is considered. A method in which the monolayer is unstable against its elements has no such limits. Heights count from the bent sheet, and nearest atoms are in Å from the defect's middle, with z along the normal. Moments are Hirshfeld's. A small v is a vacancy.", "notes": ["In r²SCAN+rVV10 the level to the charge +2 lies well inside the valence band, and isn't listed.", "At the charge +1, r²SCAN+rVV10 didn't hold a further hole at the defect.", "At the charge -1, HSE06 didn't hold a further electron at the defect.", "In r²SCAN+rVV10 the level to the charge -2 lies well inside the conduction band, and isn't listed."], "host_values": {"lattice_constants_Å": {"HSE06": [3.776], "r²SCAN+rVV10": [3.751], "rev-vdW-DF2": [3.793]}, "bonds_in_HSE06_Å": {"Ga–Ga": [2.46], "Ga–Se": [2.47]}, "band_gap_eV": {"HSE06": 2.85, "screened hybrid": 3.74, "r²SCAN+rVV10": 2.59, "rev-vdW-DF2": 1.86, "r²SCAN+rVV10 with spin–orbit coupling": 2.57, "G₀W₀ from r²SCAN, on HSE06's structure": 3.68}, "valence_band_from_the_vacuum_eV": {"HSE06": -6.31, "screened hybrid": -6.79, "r²SCAN+rVV10": -6.08, "rev-vdW-DF2": -6.02, "r²SCAN+rVV10 with spin–orbit coupling": -6.06}, "static_screening_length_in_r²SCAN+rVV10_Å": 37.5, "carriers_trapped_by_the_perfect_sheet": {"about": "In the same cells and methods, the sheet with no defect was searched for a pair of holes or of electrons that traps itself, from joined atoms and broken bonds, and in HSE06 for a single carrier, from a few distortions. A positive depth means that they are lower trapped than in the band, and a negative one that the state is metastable. No barrier to trapping was calculated, and none of this was checked against a measurement.", "states": [{"carriers": "two electrons", "structure_in_HSE06": "One Ga lies 0.44 Å inwards and 0.91 Å sideways from a site of Ga, with 2 Ga at 2.42 and 2.65 Å and 2 Se at 2.49 Å. From it, that site's other neighbours are 1 Se at 3.48 Å. One Ga lies 0.45 Å inwards and 0.92 Å sideways from a site of Ga, with 2 Ga at 2.42 and 2.65 Å and 2 Se at 2.48 and 2.50 Å. From it, that site's other neighbours are 1 Se at 3.50 Å. Those two sites are 4.51 Å apart.", "transition": "(0/-2)", "below_the_conduction_band_eV": {"HSE06": -0.55, "screened hybrid": -0.11, "r²SCAN+rVV10": -0.57}}, {"carriers": "a hole", "structure_in_HSE06": "No bond is made or broken. The largest moment is 0.08 μB, on Se.", "transition": "(+1/0)", "above_the_valence_band_eV": {"HSE06": -0.27, "screened hybrid": 0.17}}, {"carriers": "two holes", "structure_in_HSE06": "Of the host's atoms, these have drawn apart: Ga–Ga from 2.46 to 4.26 Å.", "transition": "(+2/0)", "above_the_valence_band_eV": {"HSE06": -0.57, "screened hybrid": -0.21, "r²SCAN+rVV10": -0.91}}]}, "formation_energy_eV_per_formula_unit": {"HSE06": -1.42, "r²SCAN+rVV10": -1.26, "rev-vdW-DF2": -1.06}}, "formation_energy_when_neutral_eV": {"from N₂ gas, H₂ gas and solid Se (P3_121)": {"HSE06": 0.51, "r²SCAN+rVV10": 0.23, "rev-vdW-DF2": 0.27}, "on the two limits": "They are lower bounds, since a guest's own compounds with the host's elements may form first, which can raise them by several eV.", "Ga-rich, with N from N₂ gas and H from H₂ gas": {"HSE06": -0.91, "r²SCAN+rVV10": -1.03, "rev-vdW-DF2": -0.79}, "Se-rich, with N from N₂ gas and H from H₂ gas": {"HSE06": 0.51, "r²SCAN+rVV10": 0.23, "rev-vdW-DF2": 0.27}}, "charge_with_the_Fermi_level_at_mid_gap": {"HSE06": "0", "screened hybrid": "0", "r²SCAN+rVV10": "0", "rev-vdW-DF2": "0"}, "charges_stable_within_the_gap": {"HSE06": [0], "screened hybrid": [0]}, "charge_transition_levels": [], "agreement_of_the_methods": "HSE06, r²SCAN+rVV10 and rev-vdW-DF2 agree on the sign of the formation energy from the elements, and span 0.28 eV, or 55% of the largest. HSE06, screened hybrid, r²SCAN+rVV10 and rev-vdW-DF2 agree on its charge at mid-gap.", "states": [{"charge": 0, "method": "HSE06", "net_spin_μB": 0, "structure": "One N lies 0.55 Å inwards from a site of Se, with 1 H at 1.02 Å and 3 Ga at 2.02 Å. One H lies 0.47 Å outwards from a site of Se, with 1 N at 1.02 Å. Around a taken site of Se, Ga–Ga has closed from 3.78 to 3.32 Å (×3).", "Bader_charges_e": ["N -1.45", "H +0.38"], "one_electron_levels_in_the_gap_eV": {"HSE06": ["0.00 (×2): filled, 64% on Se, 36% on Ga"], "r²SCAN+rVV10 with spin–orbit coupling": []}, "nearest_atoms": ["N 0.00 0.00 1.74", "H 0.00 0.00 2.76", "Ga 0.00 -1.92 1.11", "Ga -1.66 0.96 1.11", "Ga 1.66 0.96 1.11", "Se -1.82 3.15 2.29", "Se 1.82 -3.16 2.29", "Se -3.64 0.00 2.29", "Se 3.65 0.01 2.29", "Se 1.83 3.16 2.29", "Se -1.82 -3.16 2.29", "Ga 1.83 1.06 -1.34", "Ga 0.00 -2.11 -1.35", "Ga -1.83 1.06 -1.35"]}], "lowest_neutral_shapes_of_the_search": [{"method": "r²SCAN+rVV10, roughly, in the small cell", "above_the_lowest_eV": 0.0, "net_spin_μB": 0, "structure": "One N lies 0.54 Å inwards from a site of Se, with 1 H at 1.02 Å and 3 Ga at 2.02 Å. One H lies 0.48 Å outwards from a site of Se, with 1 N at 1.02 Å."}, {"method": "r²SCAN+rVV10, roughly, in the small cell", "above_the_lowest_eV": 0.92, "net_spin_μB": 0, "structure": "One N lies 1.02 Å inwards from a site of Se, with 1 H at 1.03 Å and 3 Ga at 2.04 Å. One H lies 2.05 Å inwards from a site of Se, with 1 N at 1.03 Å."}, {"method": "r²SCAN+rVV10, roughly, in the small cell", "above_the_lowest_eV": 2.45, "net_spin_μB": 0, "structure": "One Ga lies 1.16 Å outwards and 0.41 Å sideways from a site of Ga, with 1 H at 1.55 Å, 1 N at 1.94 Å and 2 Se at 2.50 Å. From it, that site's other neighbours are 1 Ga at 3.25 Å. One N lies 1.44 Å inwards and 0.53 Å sideways from a site of Se, with 4 Ga at 1.94, 2.00 and 2.09 (×2) Å. One H lies 1.40 Å outwards and 1.00 Å sideways from a site of Se, with 1 Ga at 1.55 Å. Those two sites are 2.45 Å apart. The sheet bends by 0.2 Å across the cell."}], "run_times": ["r²SCAN+rVV10 single point in our DFT code (48 atoms): 17 s on 4 vCPUs (AMD EPYC).", "r²SCAN+rVV10 rough relaxations of the search, up to eight in turn, in our DFT code, 16 runs (49 atoms): 39 to 1,342 s each on 4 vCPUs (AMD EPYC 9755).", "relaxations with a learned potential, and not DFT (49 atoms): 4 s on one shared H100.", "r²SCAN+rVV10 single point in our DFT code, 3 runs (144 to 145 atoms): 81 to 186 s each on 16 vCPUs (AMD EPYC, AMD EPYC 9755).", "r²SCAN+rVV10 relaxation in our DFT code, 10 runs (145 atoms): 278 to 846 s each on 16 vCPUs (AMD EPYC 9755).", "HSE06 single point in our DFT code (144 atoms): 18 s on one H200.", "HSE06 relaxation in our DFT code, 2 runs (145 atoms): 17 to 28 s each on one H100.", "HSE06 search for a lower electronic state in our DFT code (145 atoms): 84 s on one H100.", "r²SCAN+rVV10 search for a lower electronic state in our DFT code, in which at least one calculation stopped for want of memory (145 atoms): 318 s on 16 vCPUs (Intel Xeon 6975P-C).", "r²SCAN+rVV10 search for a lower electronic state in our DFT code (145 atoms): 17 s on one H100.", "screened hybrid single point in our DFT code (144 atoms): 58 s on one H200.", "screened hybrid single point with a search for a lower electronic state in our DFT code (145 atoms): 82 s on one H100.", "rev-vdW-DF2 single point in our DFT code (144 atoms): 75 s on 16 vCPUs (AMD EPYC).", "rev-vdW-DF2 relaxation with a search for a lower electronic state in our DFT code (145 atoms): 235 s on 16 vCPUs (AMD EPYC 9755).", "r²SCAN+rVV10 spin–orbit single point in our DFT code (144 atoms): 21 s on one H200.", "r²SCAN+rVV10 spin–orbit single point with a search for a lower electronic state in our DFT code (145 atoms): 21 s on one H100."]}